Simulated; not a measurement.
{"formula": "LaOS", "space_group": "Cmce", "property": "shifts of the vibrations at Γ with pressure", "method": {"name": "harmonic modes at Γ, from force constants by perturbation theory in r²SCAN, in cells with 2% less and more volume, with the shape and atoms relaxed", "program": "The DFT code, with our own scripts for the modes and their slopes", "known_error": "In our tests on 14 insulators without moments, half of 62 measured slopes, all under 10 cm⁻¹ per GPa, were met within 0.4, and nine in ten within 1.1."}, "notes": ["A Grüneisen parameter is −d ln ν/d ln V, and a slope is that times the frequency over the bulk modulus, both at zero pressure and 0 K.", "In our tests, two codes' Grüneisen parameters differed by up to 0.15 for lines above 170 cm⁻¹, and mostly by up to 0.4 for those from 90 to 150, and none under 90 was compared. For a line near 90 cm⁻¹ that pressure softens fast, they were −5.9 and −4.4.", "Polar modes are taken at their transverse frequencies.", "The remaining notes are on the crystal's structure and ground state.", "The gap in r²SCAN is typically 20 to 30% too narrow, by our tests."], "values": {"highest_mode_slope_cm-1_per_GPa": 4.7, "highest_mode_gruneisen_parameter": 0.86, "least_gruneisen_parameter_of_modes_from_50_cm-1": 0.56, "modes": [{"frequency_cm-1": 106, "symmetry": "B3g", "allowed_in": "Raman", "gruneisen_parameter": 0.9, "slope_cm-1_per_GPa": 1.1, "kinetic_energy_and_motion": "S 79%, La 20%; turns S₂ groups"}, {"frequency_cm-1": 111, "symmetry": "B1g", "allowed_in": "Raman", "gruneisen_parameter": 1.4, "slope_cm-1_per_GPa": 1.8, "kinetic_energy_and_motion": "La 97%"}, {"frequency_cm-1": 112, "symmetry": "B1u", "allowed_in": "infrared", "gruneisen_parameter": 2.3, "slope_cm-1_per_GPa": 2.8, "kinetic_energy_and_motion": "S 84%; shifts S₂ groups"}, {"frequency_cm-1": 114, "symmetry": "B2u", "allowed_in": "infrared", "gruneisen_parameter": 2.2, "slope_cm-1_per_GPa": 2.8, "kinetic_energy_and_motion": "S 84%; shifts S₂ groups"}, {"frequency_cm-1": 118, "symmetry": "B1u", "allowed_in": "infrared", "gruneisen_parameter": 1.7, "slope_cm-1_per_GPa": 2.1, "kinetic_energy_and_motion": "La 99%"}, {"frequency_cm-1": 124, "symmetry": "B2g", "allowed_in": "Raman", "gruneisen_parameter": 1.7, "slope_cm-1_per_GPa": 2.3, "kinetic_energy_and_motion": "La 100%"}, {"frequency_cm-1": 125, "symmetry": "B1g", "allowed_in": "Raman", "gruneisen_parameter": 1.7, "slope_cm-1_per_GPa": 2.3, "kinetic_energy_and_motion": "La 100%"}, {"frequency_cm-1": 127, "symmetry": "Au", "allowed_in": "neither Raman nor infrared", "gruneisen_parameter": 1.4, "slope_cm-1_per_GPa": 2.0, "kinetic_energy_and_motion": "La 98%"}, {"frequency_cm-1": 142, "symmetry": "B3g", "allowed_in": "Raman", "gruneisen_parameter": 2.9, "slope_cm-1_per_GPa": 4.5, "kinetic_energy_and_motion": "La 80%, S 20%"}, {"frequency_cm-1": 167, "symmetry": "B3u", "allowed_in": "infrared", "gruneisen_parameter": 3.2, "slope_cm-1_per_GPa": 5.8, "kinetic_energy_and_motion": "S 78%, La 21%; shifts S₂ groups"}, {"frequency_cm-1": 170, "symmetry": "Au", "allowed_in": "neither Raman nor infrared", "gruneisen_parameter": 2.77, "slope_cm-1_per_GPa": 5.1, "kinetic_energy_and_motion": "S 99%; shifts S₂ groups"}, {"frequency_cm-1": 189, "symmetry": "B1u", "allowed_in": "infrared", "gruneisen_parameter": 2.06, "slope_cm-1_per_GPa": 4.2, "kinetic_energy_and_motion": "S 97%; shifts S₂ groups"}, {"frequency_cm-1": 190, "symmetry": "B2u", "allowed_in": "infrared", "gruneisen_parameter": 1.83, "slope_cm-1_per_GPa": 3.8, "kinetic_energy_and_motion": "S 96%; shifts S₂ groups"}, {"frequency_cm-1": 191, "symmetry": "B2g", "allowed_in": "Raman", "gruneisen_parameter": 0.56, "slope_cm-1_per_GPa": 1.1, "kinetic_energy_and_motion": "S 53%, La 47%"}, {"frequency_cm-1": 195, "symmetry": "B1g", "allowed_in": "Raman", "gruneisen_parameter": 1.4, "slope_cm-1_per_GPa": 2.9, "kinetic_energy_and_motion": "S 90%; turns S₂ groups"}, {"frequency_cm-1": 202, "symmetry": "Ag", "allowed_in": "Raman", "gruneisen_parameter": 1.13, "slope_cm-1_per_GPa": 2.5, "kinetic_energy_and_motion": "La 98%"}, {"frequency_cm-1": 204, "symmetry": "B2u", "allowed_in": "infrared", "gruneisen_parameter": 1.18, "slope_cm-1_per_GPa": 2.6, "kinetic_energy_and_motion": "La 95%"}, {"frequency_cm-1": 211, "symmetry": "B2g", "allowed_in": "Raman", "gruneisen_parameter": 1.57, "slope_cm-1_per_GPa": 3.6, "kinetic_energy_and_motion": "La 53%, S 47%"}, {"frequency_cm-1": 243, "symmetry": "Ag", "allowed_in": "Raman", "gruneisen_parameter": 1.29, "slope_cm-1_per_GPa": 3.4, "kinetic_energy_and_motion": "S 95%; turns S₂ groups"}, {"frequency_cm-1": 257, "symmetry": "B1u", "allowed_in": "infrared", "gruneisen_parameter": 1.64, "slope_cm-1_per_GPa": 4.6, "kinetic_energy_and_motion": "O 94%; stretches La–O"}, {"frequency_cm-1": 258, "symmetry": "B3u", "allowed_in": "infrared", "gruneisen_parameter": 2.13, "slope_cm-1_per_GPa": 6.0, "kinetic_energy_and_motion": "O 100%; stretches La–O"}, {"frequency_cm-1": 264, "symmetry": "Ag", "allowed_in": "Raman", "gruneisen_parameter": 2.05, "slope_cm-1_per_GPa": 5.9, "kinetic_energy_and_motion": "O 93%; stretches La–O"}, {"frequency_cm-1": 278, "symmetry": "B1g", "allowed_in": "Raman", "gruneisen_parameter": 1.18, "slope_cm-1_per_GPa": 3.5, "kinetic_energy_and_motion": "O 92%; stretches La–O"}, {"frequency_cm-1": 284, "symmetry": "B2u", "allowed_in": "infrared", "gruneisen_parameter": 2.05, "slope_cm-1_per_GPa": 6.3, "kinetic_energy_and_motion": "O 87%; stretches La–O"}, {"frequency_cm-1": 292, "symmetry": "B3g", "allowed_in": "Raman", "gruneisen_parameter": 1.11, "slope_cm-1_per_GPa": 3.5, "kinetic_energy_and_motion": "O 100%; stretches La–O"}, {"frequency_cm-1": 301, "symmetry": "B1u", "allowed_in": "infrared", "gruneisen_parameter": 1.62, "slope_cm-1_per_GPa": 5.3, "kinetic_energy_and_motion": "O 94%; stretches La–O"}, {"frequency_cm-1": 398, "symmetry": "B2g", "allowed_in": "Raman", "gruneisen_parameter": 1.18, "slope_cm-1_per_GPa": 5.1, "kinetic_energy_and_motion": "O 100%; stretches La–O"}, {"frequency_cm-1": 399, "symmetry": "B1g", "allowed_in": "Raman", "gruneisen_parameter": 1.17, "slope_cm-1_per_GPa": 5.1, "kinetic_energy_and_motion": "O 100%; stretches La–O"}, {"frequency_cm-1": 418, "symmetry": "B3u", "allowed_in": "infrared", "gruneisen_parameter": 0.8, "slope_cm-1_per_GPa": 3.6, "kinetic_energy_and_motion": "O 90%; stretches La–O"}, {"frequency_cm-1": 482, "symmetry": "Ag", "allowed_in": "Raman", "gruneisen_parameter": 0.72, "slope_cm-1_per_GPa": 3.8, "kinetic_energy_and_motion": "S 100%; stretches S–S"}, {"frequency_cm-1": 498, "symmetry": "B3g", "allowed_in": "Raman", "gruneisen_parameter": 0.74, "slope_cm-1_per_GPa": 4.0, "kinetic_energy_and_motion": "S 95%; stretches S–S"}, {"frequency_cm-1": 501, "symmetry": "Au", "allowed_in": "neither Raman nor infrared", "gruneisen_parameter": 0.88, "slope_cm-1_per_GPa": 4.8, "kinetic_energy_and_motion": "O 99%; stretches La–O"}, {"frequency_cm-1": 503, "symmetry": "B3g", "allowed_in": "Raman", "gruneisen_parameter": 0.86, "slope_cm-1_per_GPa": 4.7, "kinetic_energy_and_motion": "O 94%; stretches La–O"}], "bulk_modulus_GPa": 93, "percent_change_of_axes_for_1_percent_of_volume": {"a": 0.42, "b": 0.29, "c": 0.29}}, "structure": {"cell": {"a": 13.27, "b": 5.95, "c": 5.945}, "sites": [["La", "8d", 0.1612, 0, 0], ["O", "8e", 0.25, 0.2442, 0.25], ["S", "8f", 0, 0.1247, 0.625]], "relaxed_in": "r²SCAN", "starting_structure": "a calculated one from the Materials Project"}, "ground_state": {"method": "r²SCAN", "program": "dft", "energy_above_hull_meV_per_atom": 0, "magnetic_order": "none"}, "notes_on_the_results": {"notes": ["A separate calculation of its harmonic spectrum, by frozen waves, found no imaginary mode at its own wavevectors.", "The remaining notes are on the crystal's structure and ground state.", "The crystal's relaxation began in space group Pbcm with 24 atoms in the primitive cell, and ended within 0.03 Å of the higher symmetry of space group Cmce."]}, "run_times": {"this_property": ["r²SCAN relaxation in a fixed cell, 6 runs (12 atoms, 200 k-points): from 8 s (1 step) to 14 s (3 steps) on 16 vCPUs, summing to 67 s.", "r²SCAN DFPT Γ-point phonons with their ground state, 3 runs (12 atoms, 64 k-points): 20 to 23 s each on 16 vCPUs (AMD EPYC), summing to 66 s.", "Together these used 35 vCPU-minutes."]}}